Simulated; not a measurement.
{"formula": "Ag2CoSn3Se8", "space_group": "R-3m", "property": "band gap", "method": {"name": "HSE06, without phonons or spin–orbit coupling", "program": "dft", "known_error": "In our tests HSE06 left no gap in two magnets that are measured to have one of about 1 eV or more."}, "notes": ["The calculation keeps the crystal's symmetry, so it could miss a gap that needs orbitals or charges to order, or atoms to pair.", "The remaining notes are on the crystal's structure and ground state.", "Without a U, r²SCAN can turn an insulating sulfide or selenide with moments into a metal, as r²SCAN did GaV₄S₈ in our tests, though most such metals had no gap in HSE06 either.", "r²SCAN can give a metal moments that are too large, or that the real one lacks, and can choose the wrong order."], "structure": {"cell": {"a": 7.914, "c": 18.895}, "sites": [["Ag", "6c", 0, 0, 0.3912], ["Co", "3a", 0, 0, 0], ["Sn", "9d", 0.5, 0, 0.5], ["Se", "6c", 0, 0, 0.2483], ["Se", "18h", 0.1468, 0.8532, 0.0796]], "relaxed_in": "r²SCAN", "starting_structure": "a calculated one, made by putting other elements into a structure from the Materials Project or the Crystallography Open Database and relaxing it with the learned potential PET-OMat"}, "values": {"band_gap_eV": 0.0}, "ground_state": {"method": "r²SCAN", "program": "dft", "energy_above_hull_meV_per_atom": 4, "band_gap_eV": 0.0, "band_gap_with_spin_orbit_eV": 0.0, "magnetic_order": "ferromagnetic"}, "notes_on_the_results": {"notes": ["The valence and conduction bands overlap, by at least 0.20 eV.", "It isn't counted as a half-metal in HSE06: the minority spin has a gap of 0.92 eV, but the Fermi level lies at or beyond its upper edge."]}, "run_times": {"this_property": ["HSE06 single point with band energies (14 atoms, 50 k-points, bands at 7 k-points, spin-polarised): 11 min on 16 vCPUs (Intel Xeon).", "HSE06 single point with band energies (14 atoms, 50 k-points, bands at 7 k-points, spin-polarised): 3.5 min on 32 vCPUs (AMD EPYC).", "PBEsol+U single point, 6 runs (14 atoms, 2×2×2 k-mesh, spin-polarised): 8 to 15 s each on 4 vCPUs (Intel Xeon), summing to 65 s.", "PBEsol+U search for the lowest filling of the orbitals (14 atoms, 2×2×2 k-mesh, spin-polarised, light settings): 61 s on 4 vCPUs (Intel Xeon 6975P-C).", "Together these used 4.9 vCPU-hours."]}}